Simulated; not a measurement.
{"formula": "Fe4PdPt5", "space_group": "P4/mmm", "property": "plasma frequency and Fermi velocity", "method": {"name": "r²SCAN", "program": "The DFT code and BoltzTraP2 26.3.1", "known_error": "In our tests on 28 metals, its plasma frequencies missed the measured ones by 13% in the median and were mostly too high, most of all in the magnets Fe and FeSn, at 1.7 and 2.6 times the measured."}, "notes": ["BoltzTraP2 interpolated the bands from 1458 irreducible k-points. The sums over the Fermi surface are at 300 K, without spin–orbit coupling. The plasma frequency is Drude's, unscreened. All electrons are taken to have one mean free path λ, which isn't calculated. Correlations that make electrons heavier are left out.", "These are the figures of the magnetic order that is given, and can change much with that order.", "The remaining notes are on the crystal's structure and ground state.", "r²SCAN puts the magnetic metals Cr, Fe and Co too low in energy beside many of their compounds, so one that has been made can seem unstable, most of all where that element is among its competing phases.", "r²SCAN can give a metal moments that are too large, or that the real one lacks, and can choose the wrong order."], "caution": "The crystal's structure or ground state is in some doubt; see the notes after the results.", "values": {"plasma_frequency_eV": 5.61, "rms_fermi_velocity_1e5_m_per_s": 5.19, "resistivity_times_mean_free_path_1e-16_ohm_m2": 8.86, "lowest_plasma_frequency_eV": 2.36, "highest_plasma_frequency_eV": 6.66, "resistivity_times_mean_free_path_along_best_axis_1e-16_ohm_m2": 6.27, "resistivity_times_mean_free_path_along_worst_axis_1e-16_ohm_m2": 50.9}, "structure": {"cell": {"a": 2.736, "c": 18.906}, "sites": [["Fe", "2g", 0, 0, 0.2045], ["Fe", "2g", 0, 0, 0.4017], ["Pd", "1a", 0, 0, 0], ["Pt", "1d", 0.5, 0.5, 0.5], ["Pt", "2h", 0.5, 0.5, 0.1092], ["Pt", "2h", 0.5, 0.5, 0.3035]], "relaxed_in": "r²SCAN", "starting_structure": "a calculated one from the Alexandria database"}, "ground_state": {"method": "r²SCAN", "program": "dft", "energy_above_hull_meV_per_atom": 3, "magnetic_order": "antiferromagnetic", "kind_of_order_is_decided_in_this_method": false}, "notes_on_the_results": {"notes": ["The plasma frequency is 6.66 eV in the ab plane and 2.36 along c, with a root mean square of 5.61. On their own k-mesh, these sums have 0.63 states per eV and atom at the Fermi level.", "The resistivity times λ is 6.27 × 10⁻¹⁶ Ω m² in the ab plane and 50.9 along c, with a harmonic mean of 8.86.", "The remaining notes are on the crystal's structure and ground state.", "The magnetic order is undecided, since the lowest states are too close to rank with confidence."]}, "run_times": {"this_property": ["r²SCAN single point with band energies, 22 runs (20 atoms, 338 k-points, spin-polarised): from 37 s (bands at 49 k-points) to 1.8 min (bands at 160 k-points) on 16 vCPUs (AMD EPYC), summing to 28 min.", "BoltzTraP2, band interpolation and Boltzmann transport, 5 runs (20 atoms, 58 bands): from 9 s (49 irreducible k-points) to 33 s (1,458 irreducible k-points) on 4 vCPUs (AMD EPYC), summing to 90 s.", "Together these used 7.5 vCPU-hours."]}}